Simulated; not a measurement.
{"formula": "TaCoNiZn", "space_group": "F-43m", "property": "plasma frequency and Fermi velocity", "method": {"name": "r²SCAN", "program": "The DFT code and BoltzTraP2 26.3.1", "known_error": "In our tests on 28 metals, its plasma frequencies missed the measured ones by 13% in the median and were mostly too high, most of all in the magnets Fe and FeSn, at 1.7 and 2.6 times the measured."}, "notes": ["BoltzTraP2 interpolated the bands from 145 irreducible k-points. The sums over the Fermi surface are at 300 K, without spin–orbit coupling. The plasma frequency is Drude's, unscreened. All electrons are taken to have one mean free path λ, which isn't calculated. Correlations that make electrons heavier are left out.", "These are the figures of the magnetic order that is given, and can change much with that order.", "The remaining notes are on the crystal's structure and ground state.", "r²SCAN puts the magnetic metals Cr, Fe and Co too low in energy beside many of their compounds, so one that has been made can seem unstable, most of all where that element is among its competing phases.", "r²SCAN can give a metal moments that are too large, or that the real one lacks, and can choose the wrong order."], "structure": {"cell": {"a": 5.916}, "sites": [["Ta", "4a", 0, 0, 0], ["Co", "4c", 0.25, 0.25, 0.25], ["Ni", "4d", 0.75, 0.75, 0.75], ["Zn", "4b", 0.5, 0.5, 0.5]], "relaxed_in": "r²SCAN", "starting_structure": "a calculated one from the Open Quantum Materials Database"}, "values": {"plasma_frequency_eV": 3.22, "rms_fermi_velocity_1e5_m_per_s": 5.09, "resistivity_times_mean_free_path_1e-16_ohm_m2": 25.8, "spin_polarisation_of_current_percent": 98}, "ground_state": {"method": "r²SCAN", "program": "dft", "energy_above_hull_meV_per_atom": 11, "magnetic_order": "ferromagnetic"}, "notes_on_the_results": {"notes": ["The mean plasma frequency is 3.20 eV for the majority spin and 0.35 eV for the minority spin, which add in squares. In these sums the two spins have 0.17 and 0.03 states per eV and atom, with root-mean-square velocities of 5.50 and 1.40 × 10⁵ m/s. With one relaxation time, the current's spin polarisation is 98%, in favour of the majority spin."]}, "run_times": {"this_property": ["r²SCAN single point with band energies, 3 runs (4 atoms, 16×16×16 k-mesh, spin-polarised): from 21 s (bands at 145 k-points) to 62 s (bands at 320 k-points) on 4 vCPUs, summing to 1.9 min.", "BoltzTraP2, band interpolation and Boltzmann transport, 2 runs (4 atoms, 8 bands): 12 s (56 irreducible k-points) and 13 s (145 irreducible k-points) on 4 vCPUs (AMD EPYC).", "Together these used 9.3 vCPU-minutes."]}}